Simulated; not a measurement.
{"formula": "LaMgMnSnO6", "space_group": "Pc", "property": "band gap", "method": {"name": "HSE06, without phonons or spin–orbit coupling, but for the values that name the coupling", "program": "dft", "known_error": "In our tests on 44 magnetic insulators of 3d metals, HSE06 missed the measured gap, mostly an edge of absorption, by 0.7 eV on average, and was usually too wide."}, "notes": ["Excitations within a partly filled d shell can absorb light far below this gap.", "That is with the moments along c, and is only an estimate, since a magnet's band edges may be other states in the two methods.", "Coordinates of k are in the reciprocal axes of the conventional cell.", "The remaining notes are on the crystal's structure and ground state.", "r²SCAN+U can choose the wrong magnetic order, or give one to a crystal that really has none."], "structure": {"cell": {"a": 5.31, "b": 5.493, "c": 9.609, "beta": 121.31}, "sites": [["Mg", "2a", 0, 0.1896, 0], ["La", "2a", 0.4451, 0.289, 0.4916], ["Mn", "2a", 0.2043, 0.2499, 0.7429], ["Sn", "2a", 0.7152, 0.2496, 0.2429], ["O", "2a", 0.0621, 0.0136, 0.308], ["O", "2a", 0.3404, 0.458, 0.1854], ["O", "2a", 0.4063, 0.0249, 0.6757], ["O", "2a", 0.6342, 0.2848, 1.0127], ["O", "2a", 0.8585, 0.1894, 0.4822], ["O", "2a", 0.9869, 0.4414, 0.8184]], "relaxed_in": "r²SCAN+U (U = 1.7 eV on Mn)", "starting_structure": "a guess, made by putting other elements into a known structure and scaling its cell"}, "values": {"band_gap_eV": 3.0, "gap_type": "direct", "valence_top_at": "zone-boundary point k = (0.5, 0.5, −0.5)", "conduction_bottom_at": "zone-boundary point k = (0.5, 0.5, −0.5)", "least_direct_gap_eV": 3.0, "band_gap_with_spin_orbit_eV": 3.0, "sizes_of_the_largest_moments_within_atomic_spheres_μB": {"Mn": 3.28}}, "ground_state": {"method": "r²SCAN+U", "program": "dft", "energy_above_hull_meV_per_atom": 127, "band_gap_eV": 1.69, "band_gap_with_spin_orbit_eV": 1.68, "magnetic_order": "antiferromagnetic"}, "notes_on_the_results": {"notes": ["Spin–orbit coupling doesn't change the gap in r²SCAN+U on this structure, and so is taken not to change HSE06's."]}, "run_times": {"this_property": ["HSE06 single point with band energies (20 atoms, 36 k-points, bands at 6 k-points, spin-polarised): 99 s on 16 vCPUs (AMD EPYC)."]}}